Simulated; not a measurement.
{"formula": "Ti8CuBi2", "space_group": "C2/m", "property": "electric field gradients and quadrupole couplings", "method": {"name": "r²SCAN", "program": "dft", "known_error": "In our tests on 74 crystals, none a known magnet or with a U, 83 quadrupole couplings lay typically 10% from the measured ones, but small ones can be far off, and in four salts with nearly degenerate d orbitals Fe's Mössbauer splittings were mostly 1.6 to 3 times too large."}, "notes": ["The gradients are for atoms at rest. Vzz is the tensor's principal value of largest size. A coupling is the size of eQVzz/h, for the isotope's tabulated quadrupole moment Q (Stone, IAEA, INDC(NDS)-0833, 2021, and for Bi arXiv:2503.19488). A site's number counts its element's sites in the structure's order. The gradients are calculated with harder PAW data than usual, which can change the gradients at elements other than Bi by about a tenth.", "Spin–orbit coupling is left out, which can move the gradients at and beside Bi. In our tests it moved some heavy elements' by next to nothing, and Bi's in Bi₂Se₃ by over half.", "The gradients are those of the magnetic state, whose order, uneven filling of the orbitals or slight distortion can give a site a gradient or an asymmetry that the structure's symmetry forbids. Where it makes a site's atoms differ, the largest is given. An NQR line leaves out the hyperfine field of that order, which would split it.", "The remaining notes are on the crystal's structure and ground state.", "r²SCAN can give a metal moments that are too large, or that the real one lacks, and can choose the wrong order."], "caution": "Some of these results are doubtful; see the notes after them.", "values": {"sites": {"Ti1": {"Vzz_1e21_V_per_m2": -1.46, "asymmetry": 0.46, "isotope": "49Ti", "quadrupole_coupling_size_MHz": 8.71, "highest_NQR_line_MHz": 1.83}, "Ti2": {"Vzz_1e21_V_per_m2": -1.66, "asymmetry": 0.86, "isotope": "49Ti", "quadrupole_coupling_size_MHz": 9.94, "highest_NQR_line_MHz": 1.96}, "Ti3": {"Vzz_1e21_V_per_m2": 2.77, "asymmetry": 0.76, "isotope": "49Ti", "quadrupole_coupling_size_MHz": 16.5, "highest_NQR_line_MHz": 3.33}, "Ti4": {"Vzz_1e21_V_per_m2": -3.66, "asymmetry": 0.83, "isotope": "49Ti", "quadrupole_coupling_size_MHz": 21.8, "highest_NQR_line_MHz": 4.34}, "Cu": {"Vzz_1e21_V_per_m2": -6.1, "asymmetry": 0.78, "isotope": "63Cu", "quadrupole_coupling_size_MHz": 32.4, "highest_NQR_line_MHz": 17.8}, "Bi": {"Vzz_1e21_V_per_m2": 8.37, "asymmetry": 0.41, "Vzz_axis": "at 82° to its shortest bond (to Ti)", "isotope": "209Bi", "quadrupole_coupling_size_MHz": 85.4, "highest_NQR_line_MHz": 14.0}}}, "structure": {"cell": {"a": 15.547, "b": 4.642, "c": 5.478, "beta": 90.27}, "sites": [["Ti", "4i", 0.0818, 0, 0.4362], ["Ti", "4i", 0.1612, 0, 0.8621], ["Ti", "4i", 0.27, 0, 0.3436], ["Ti", "4i", 0.4593, 0, 0.2726], ["Cu", "2a", 0, 0, 0], ["Bi", "4i", 0.3491, 0, 0.817]], "relaxed_in": "r²SCAN", "starting_structure": "a calculated one from the Alexandria database"}, "ground_state": {"method": "r²SCAN", "program": "dft", "energy_above_hull_meV_per_atom": 62, "magnetic_order": "antiferromagnetic"}, "notes_on_the_results": {"notes": ["By Löwdin's projections, Bi's p orbital along the axis of Vzz holds 1.28 electrons, and the two across it 1.30 each on average. These counts move charge from anions to cations, so they compare only between sites with like neighbours, and to about 0.03 electron. In our tests an imbalance of under 0.2 electron followed the gradient poorly.", "At Ti1, Ti2, Ti3, Ti4 and Cu, a coarser mesh of k-points may change the gradient by up to a quarter, or by 0.04 × 10²¹ V/m² where it is small.", "Where the asymmetry is near 1, Vzz's sign and axis say little."]}, "run_times": {"this_property": ["r²SCAN single point with electric field gradients, 2 runs (22 atoms, spin-polarised, 800 eV cutoff): 6.5 min (224 k-points) and 3.1 h (448 k-points) on 16 vCPUs.", "r²SCAN single point (22 atoms, 240 k-points, spin-polarised): 3.2 min on 16 vCPUs (Intel Xeon).", "Together these used 52 vCPU-hours."]}}